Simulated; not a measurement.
{"formula": "BaLaZn2Si2", "space_group": "P-3m1", "property": "magnetic ground state among collinear orders", "method": {"name": "r²SCAN", "program": "dft", "known_error": "On metals with no moment on V to Ni or in an f shell in our tests, it told rightly whether a magnet has a net moment or is an antiferromagnet in 4 of 7, gave moments to 7 of 18 that have no magnetic order, and made weak magnets' moments several times too large. Its competing phases and elements may have used any of our builds. Put on one zero, their energies agreed within 0.13 meV per atom in nine of ten, but about one magnetic run in fifty ended in another state."}, "structure": {"cell": {"a": 4.27, "c": 9.36}, "sites": [["Ba", "1a", 0, 0, 0], ["La", "1b", 0, 0, 0.5], ["Zn", "2d", "1/3", "2/3", 0.2742], ["Si", "2d", "1/3", "2/3", 0.7282]], "relaxed_in": "r²SCAN", "starting_structure": "a calculated one from the Open Quantum Materials Database"}, "values": {"magnetic_order": "none", "kind_of_order_is_decided_in_this_method": true, "net_moment_μB_per_formula_unit": 0.0}, "ground_state": {"method": "r²SCAN", "program": "dft", "energy_above_hull_meV_per_atom": 0}, "notes_on_the_results": {"notes": ["No lower state came from starting with parallel or opposed spins."]}}